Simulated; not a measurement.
{"formula": "Mg(ClO4)2·2H2O", "space_group": "C2/m", "property": "refractive index and optical absorption", "method": {"name": "r²SCAN+rVV10 by independent particles, moved to HSE06's gap, without excitons, local fields, phonons or spin–orbit coupling", "program": "dft", "known_error": "In our tests on 54 crystals with direct gaps over 1.2 eV, it missed the refractive index measured below the gap by 3% on average, while Abbe numbers were about a quarter too high, and absorption near the edge was often only half the measured."}, "notes": ["Local fields would lower the index and the absorption most for light polarised perpendicular to its chains.", "The onsets share the error of HSE06's gap. In our tests on 19 crystals other than halides to which it gave over 6 eV, HSE06 missed the measured gap, mostly an edge of absorption, by 0.65 eV on average, and was usually too narrow.", "The remaining notes are on the crystal's structure and ground state.", "The gap in r²SCAN+rVV10 is typically 20 to 30% too narrow, by our tests."], "values": {"refractive_index_at_long_wavelengths": 1.56, "electronic_permittivity": 2.43, "refractive_index_at_589_nm": 1.57, "refractive_index_at_589_nm_by_polarisation": {"at 41° from a": 1.56, "along b": 1.57, "at 23° from c": 1.58}, "birefringence_at_long_wavelengths": 0.019, "birefringence_at_589_nm": 0.019, "abbe_number": 80, "onset_of_direct_absorption_at_1_per_μm_eV": 8.64, "onset_above_band_gap_eV": 0.81, "onset_of_direct_absorption_at_10_per_μm_eV": 9.31, "direct_absorption_at_589_nm_per_μm": 0, "efficiency_of_an_ideal_solar_cell_0.5_μm_thick_by_direct_absorption_percent": 0.0}, "structure": {"cell": {"a": 13.952, "b": 5.232, "c": 5.235, "beta": 108.27}, "sites": [["Mg", "2a", 0, 0, 0], ["H", "8j", 0.1539, 0.1484, 0.8249], ["Cl", "4i", 0.3754, 0, 0.6743], ["O", "4i", 0.1207, 0, 0.8675], ["O", "4i", 0.3244, 0, 0.8736], ["O", "4i", 0.3062, 0, 0.4061], ["O", "8j", 0.0598, 0.2756, 0.2922]], "relaxed_in": "r²SCAN+rVV10", "starting_structure": "a calculated one from the Materials Project"}, "ground_state": {"method": "r²SCAN+rVV10", "program": "dft", "energy_above_hull_meV_per_atom": 47, "magnetic_order": "none"}, "notes_on_the_results": {"notes": ["Every transition is moved up by 1.37 eV, which makes the least direct gap 7.86 eV, as in HSE06. The band gap in HSE06 is 7.83 eV, and without phonons nothing is absorbed between the two.", "The transition across r²SCAN+rVV10's least direct gap, at Γ, is forbidden or nearly so: its Kane energy 2|p|²/m is under 0.01 eV. The first transition at that point whose mean Kane energy is 1 eV or more lies 0.75 eV higher.", "Direct absorption that is under 1 per μm, but can still matter in a thick piece, begins at the least direct gap of 7.86 eV.", "Some polarisation reaches 1 per μm at 8.61 eV, and at 8.86 eV all of them do, a spread of 0.26 eV. The first polarisation lies at 48° from c and the last at 27° from a, 87° apart.", "Up to 15 eV, the mean ε₂, smoothed by 0.1 eV, has peaks of 3.7 at 10.2 eV and 3.3 at 12.6 eV."]}, "run_times": {"this_property": ["HSE06 single point with band energies (17 atoms, 32 k-points, bands at 5 k-points): 11 s on 16 vCPUs (AMD EPYC).", "r²SCAN+rVV10 single point with independent-particle optics (17 atoms, 120 k-points, 60-point k-mesh for the optics, 90 bands, k·p interpolation between the k-points): 42 s on 4 vCPUs (AMD EPYC).", "r²SCAN+rVV10 single point with independent-particle optics (17 atoms, 120 k-points, 1 k-point for the optics, 32 empty bands): 11 s on 16 vCPUs (AMD EPYC).", "Together these used 8.7 vCPU-minutes."]}}